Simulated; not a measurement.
{"formula": "Lu2Mo3O12", "space_group": "Pbcn", "property": "point defect", "of": {"defect": "Nb on Mo's site", "site": ["Mo", "8d", 0.1439, 0.3939, 0.383]}, "method": {"name": "DD-RSH-CAM supercell at one k-point, with the atoms held where r²SCAN left them after a search in PBEsol, and corrected for its size", "program": "VASP 6.6.1, with our DFT code for the band gap and the permittivities, and pydefect 0.10.1 for the correction", "known_error": "Four deep acceptors' levels were 0.4 to 1.2 eV deeper than measured."}, "notes": ["VASP then ran DD-RSH-CAM on five of the defect's structures and on the perfect cell, with the atoms held. Those are the states that were stable in r²SCAN or might become so, with any other spin that lay lowest in PBEsol but that neither of the two could hold, and the hybrid hasn't tested any other charge. The valence-band top is the perfect cell's highest level, moved by r²SCAN's step from its k-point to the true top, and the gap of 7.9 eV is DD-RSH-CAM's by our DFT code. DD-RSH-CAM's share of exact exchange falls from 100% at short range to 34% at long range, which is the inverse of the crystal's electronic permittivity, and is half way between at 0.4 Å. Where a band edge is made of d levels whose shell isn't full, DD-RSH-CAM's gap can be far too wide: by 1 to 3 eV in the monoxides from MnO to NiO (Liu et al., 2020, J. Phys.: Condens. Matter 32, 015502). In our tests it is 0.7 eV too wide in TiO₂, whose shell is empty, and in LiCoO₂, whose cobalt has no moment, it is 6.5 eV where HSE06 gives 4.2.", "Where Nb has a partly filled d or f shell, its levels are less sure, since its structures and spins come from semilocal functionals, and a hybrid too can misplace such a shell.", "This Nb has no valence electron left to give once the defect's charge is −1, so at +1 the further holes are on the host's atoms. Only the nearest neighbours are listed, so longer bonds may be left out.", "The remaining notes are on the crystal's structure and ground state.", "In a wide-gap oxide of Ti, V, Nb, Ta, Mo or W, the gap in r²SCAN is typically 0 to 15% below the measured edge of absorption, by our tests."], "caution": "Some of these results are doubtful; see the notes after them.", "values": {"host_band_gap_eV": 7.93, "stable_charges": [2, 1, 0, -1], "transition_levels": [{"charges": "+2/+1", "above_valence_band_eV": 2.87, "below_conduction_band_eV": 5.07}, {"charges": "+1/0", "above_valence_band_eV": 3.24, "below_conduction_band_eV": 4.69}, {"charges": "0/-1", "above_valence_band_eV": 3.44, "below_conduction_band_eV": 4.49}]}, "structure": {"cell": {"a": 13.753, "b": 9.877, "c": 9.982}, "sites": [["Lu", "8d", 0.1183, 0.2492, 0.0338], ["Mo", "4c", 0, 0.974, 0.25], ["Mo", "8d", 0.1439, 0.3939, 0.383], ["O", "8d", 0.0312, 0.3221, 0.4268], ["O", "8d", 0.0602, 0.1286, 0.8682], ["O", "8d", 0.0858, 0.0778, 0.1684], ["O", "8d", 0.1399, 0.4298, 0.9102], ["O", "8d", 0.1668, 0.3616, 0.2122], ["O", "8d", 0.2364, 0.3216, 0.4826]], "relaxed_in": "r²SCAN", "starting_structure": "a calculated one from the Materials Project"}, "ground_state": {"method": "r²SCAN", "program": "our DFT code", "energy_above_hull_meV_per_atom": 0, "magnetic_order": "none"}, "notes_on_the_results": {"notes": ["Charges from +3 to −1 were calculated, in a supercell of 68 atoms whose images lie 9.9 Å apart. There, at one mean-value k-point, away from Γ, VASP relaxed 24 defect structures with PBEsol, and then, with r²SCAN, the best at each charge that the defect held. A relaxation stops, often at its first step in the second functional, once it is predicted to gain under 4 meV more in the first or 8 meV in the second, and that gain is counted. One that runs out of steps may have up to 50 meV left. The size correction (after Kumagai and Oba) uses a static permittivity of 6.7 to 7.3 by axis. Of two sites it is on the one that is lowest at a charge of −1, by 0.06 eV in PBEsol. Its other charges were started only there, and on another site its levels may differ.", "As the Fermi level rises through the gap, the defect's charge goes from +2 to +1, then 0, then −1. (+2/+1) lies 2.87 eV above the valence-band top and 5.07 eV below the conduction-band bottom. (+1/0) lies 3.24 eV above the valence-band top and 4.69 eV below the conduction-band bottom. (0/−1) lies 3.44 eV above the valence-band top and 4.49 eV below the conduction-band bottom.", "Counting from the valence-band top, the study from r²SCAN's energies, in HSE06's gap of 5.5 eV, has (+2/+1) at 1.13 eV; (+1/0) unsettled at 1.17 eV; (0/−1) at 2.03 eV. That puts (+2/+1) 4.35 eV and (0/−1) 3.46 eV below HSE06's conduction-band bottom. That study's energy at a charge of 0 isn't plain r²SCAN's, whose self-interaction tends to spread a carrier. The trapped hole's energy is taken from its orbital, as calculated in the same structure without that carrier.", "At a charge of −1, it has 4 O at 1.86 Å, where Mo had 4 O at 1.76 Å. At a charge of 0, with one unpaired electron and 72% of the atoms' spin on one O, it has 4 O at 1.83 to 1.96 Å, where Mo had 4 O at 1.76 Å. At a charge of +1, it has 5 O at 1.81 to 2.11 Å, where Mo had 4 O at 1.76 Å, and lies 1.2 Å off the site, and one O atom has moved 2.4 Å off its site, and two O have formed a bond of 1.55 Å. At a charge of +2, with one unpaired electron and 94% of the atoms' spin on two O, it has 5 O at 1.78 to 2.17 Å, where Mo had 4 O at 1.76 Å, and lies 1.3 Å off the site, and one O atom has moved 2.4 Å off its site, and two O have formed a bond of 1.36 Å.", "At a charge of 0, DD-RSH-CAM leaves a force of 2.7 eV/Å, net of any in the perfect cell, on an atom, so that state might gain up to some tenths of an eV by relaxing. With self-interaction taken out, the study in r²SCAN traps a hole 2.03 eV from the valence-band top, at a charge of 0. Methods can differ by half an eV or more on such a carrier, even on one structure.", "The charge 0 is stable by only 0.10 eV, which is within this method's error, so it may not be stable at all."]}, "run_times": {"this_property": ["Our DFT code, r²SCAN DFPT permittivity and Born charges with their ground state (68 atoms, 8 k-points, further k-points of its own for the field's response): 6 s on one H100 GPU.", "Our DFT code, RPA@r²SCAN dielectric matrix at one q-point with its ground state (68 atoms, 1 k-point, 5,657 empty bands, 100 eV screening cutoff): 27 min on 16 vCPUs (Intel Xeon).", "Our DFT code, DD-RSH-CAM single point (68 atoms, 4 k-points): 7.9 min on 32 vCPUs (Intel Xeon).", "Our DFT code, DD-RSH-CAM's screened stand-in single point with band energies (68 atoms, 4 k-points, bands at 4 k-points): 18 min on 32 vCPUs (Intel Xeon).", "Our DFT code, r²SCAN single point (68 atoms, 8 k-points): 43 s on 4 vCPUs (Intel Xeon 6975P-C).", "Our DFT code, HSE06 single point with band energies (68 atoms, 4 k-points, bands at 4 k-points): 17 min on 32 vCPUs (AMD EPYC).", "Our DFT code, r²SCAN single point with band energies (68 atoms, 3×3×3 k-mesh, bands at 4 k-points): 2.1 min on 4 vCPUs (Intel Xeon Platinum 8259CL).", "Our DFT code, r²SCAN DFPT Γ-point phonons, permittivity and Born charges with their ground state (68 atoms, 8 k-points, further k-points of its own for the field's response): 8.0 min on 16 vCPUs (AMD EPYC).", "pydefect, finite-size charge corrections, 37 runs: 2 to 5 s each on 4 vCPUs, summing to 96 s.", "Its runs, timed or not, include those on the perfect crystal, and the semilocal search for the defect's structures."]}}